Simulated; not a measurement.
{"formula": "PrOBr", "space_group": "P4/nmm", "property": "band gap", "method": {"name": "HSE06, without phonons or spin–orbit coupling", "program": "our DFT code"}, "notes": ["Real 4f levels can lie within the gap, and absorb light below it.", "The remaining notes are on the crystal's structure and ground state.", "Pr is calculated as trivalent, with its 4f electrons held in the core, so their moment and levels are left out. Its PAW file is pslibrary's, regenerated with an added f projector that was set by agreement with VASP."], "caution": "The crystal's structure or ground state is in some doubt; see the notes after the results.", "values": {"band_gap_eV": 5.7, "gap_type": "direct", "valence_top_at": "Γ", "conduction_bottom_at": "Γ", "least_direct_gap_eV": 5.7}, "structure": {"origin_choice": 2, "cell": {"a": 4.088, "c": 7.762}, "sites": [["Pr", "2c", 0.25, 0.25, 0.1546], ["O", "2a", 0.75, 0.25, 0], ["Br", "2c", 0.25, 0.25, 0.6455]], "relaxed_in": "r²SCAN", "starting_structure": "a measured one from the Crystallography Open Database"}, "ground_state": {"method": "r²SCAN", "program": "our DFT code", "energy_above_hull_meV_per_atom": 0, "band_gap_eV": 4.99, "magnetic_order_without_4f_moments": "none"}, "notes_on_the_results": {"notes": ["The remaining notes are on the crystal's structure and ground state.", "Its volume ends 5% larger than in the measured structure from which it began, which is beyond the usual error."], "on_the_method": {"known_error": "In our tests on crystals other than halides to which it gave 4 to 6 eV, HSE06 missed 14 measured band gaps by 0.4 eV on average, nearly always too narrow, and 28 edges of absorption by as much, either way."}}, "run_times": {"this_property": ["Our DFT code, HSE06 single point with band energies (6 atoms, 75 k-points, bands at 7 k-points): 50 s on 16 vCPUs (AMD EPYC)."]}}